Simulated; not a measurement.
{"formula": "La3NiC4", "space_group": "C2/m", "property": "orbital make-up of the electronic states", "method": {"name": "r²SCAN, with Löwdin's projections of the states", "program": "our DFT code", "known_error": "In our tests on 61 crystals, our DFT code and VASP agreed within 0.05 eV on a centre and 1 point on a share nine times in ten, but another choice of orbitals often changes a share by 10 to 60% of itself, and typically moves a centre by 0.1 eV, or by 0.3 for an early metal's d and 0.7 for a metal's p."}, "notes": ["Our DFT code projects the states on free atoms' orbitals, made orthogonal by Löwdin's method, and our own script averages over energy, so counts and shares are approximate.", "A shell's centre is the mean energy of the middle 80% of its filled states, over all its element's atoms, and its marks are the means around their 10% and 90% points. Its count includes its share of the bonds, so a formally empty shell has one too.", "Energies are from the Fermi level, and states are counted down to −12 eV, or −17 for La 5d and C 2p. A shell may have gaps between its marks, so its centre is a mean and needn't be a level. Weight in a distant band can pull a mark far out, and the centre too.", "Densities of states are of both spins, and are converged to about 5%, except beside narrow peaks and in dips. Those at the Fermi level are averaged over about 0.1 eV, so beside a steep edge they take in its tail.", "The rest of the states lies in shells that aren't named, such as most elements' outer s, or in no orbital, as between the atoms. Most metals' empty p shells aren't projected on, so their neighbours' counts and shares take in part of that weight.", "The d shell of La is wide enough to take in part of the neighbours' states, so its weight in the filled states and at the Fermi level can be too high.", "The f shell of La is empty in the free atom, so its count is mixed in from other states, and its weight in the filled states and at the Fermi level depends much on the projection."], "values": {"filled_shells": {"La 5d": {"electrons_per_atom": 2.0, "centre_eV": -2.75, "lower_mark_eV": -7.2, "upper_mark_eV": -0.4}, "La 4f": {"electrons_per_atom": 0.2, "centre_eV": -2.36, "lower_mark_eV": -5.9, "upper_mark_eV": -0.2}, "Ni 3d": {"electrons_per_atom": 8.7, "centre_eV": -3.01, "lower_mark_eV": -5.2, "upper_mark_eV": -2.3}, "C 2p": {"electrons_per_atom": 3.1, "centre_eV": -5.03, "lower_mark_eV": -9.9, "upper_mark_eV": -2.1}}, "states_at_the_fermi_level_per_eV_per_atom": 0.54, "mean_states_per_eV_per_atom_in_ranges_from_the_fermi_level": {"−1.5 to 0 eV": 0.37, "−0.3 to 0 eV": 0.35, "0 to 0.3 eV": 0.66, "0 to 1.5 eV": 0.77}, "shares_at_the_fermi_level_percent": {"La 5d": 52, "C 2p": 19, "La 4f": 11, "Ni 3d": 9, "the rest": 9}, "states_at_the_fermi_level_per_eV_per_atom_of_its_element": {"La 5d": 0.76, "La 4f": 0.16, "Ni 3d": 0.37, "C 2p": 0.21}}, "structure": {"cell": {"a": 16.391, "b": 3.868, "c": 4.425, "beta": 99.68}, "sites": [["La", "2a", 0, 0, 0], ["La", "4i", 0.1758, 0, 0.7106], ["Ni", "2d", 0, 0.5, 0.5], ["C", "4i", 0.3373, 0, 0.7794], ["C", "4i", 0.4061, 0, 0.6574]], "relaxed_in": "r²SCAN", "starting_structure": "a calculated one from the Alexandria database"}, "ground_state": {"method": "r²SCAN", "program": "our DFT code", "energy_above_hull_meV_per_atom": 6, "magnetic_order": "none"}, "notes_on_the_results": {"notes": ["Within 1.5 eV of the Fermi level the density of states, per eV and atom and averaged over about 0.1 eV, is highest (1.32) at the upper end of that range. Within 1.5 eV of the Fermi level it is lowest (0.20) at the lower end of that range."]}, "run_times": {"this_property": ["Our DFT code, r²SCAN single point with density of states (8 atoms, 800 k-points, 4,860-point k-mesh for the density of states): 49 s on 16 vCPUs (AMD EPYC)."]}}